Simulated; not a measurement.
{"formula": "Bi2MoO6", "space_group": "P4_2/mnm", "property": "electric field gradients and quadrupole couplings", "method": {"name": "r²SCAN", "program": "dft", "known_error": "In our tests on 74 crystals, 83 quadrupole couplings of various elements lay typically 10% from the measured ones, and within 25% four times in five, though small ones can be far off."}, "notes": ["The gradients are for atoms at rest. Vzz is the tensor's principal value of largest size. A coupling is the size of eQVzz/h, for the isotope's tabulated quadrupole moment Q (Stone, IAEA, INDC(NDS)-0833, 2021, and for Bi arXiv:2503.19488). A site's number counts its element's sites in the structure's order. The gradients are calculated with harder PAW data than usual, which can change the gradients at elements other than Bi by about a tenth.", "Spin–orbit coupling is left out, which can move the gradients at and beside Bi. In our tests it moved some heavy elements' by next to nothing, and Bi's in Bi₂Se₃ by over half.", "The remaining notes are on the crystal's structure and ground state.", "With spin–orbit coupling a gap in r²SCAN is usually too narrow, so it needn't be nearer the real one than the gap without."], "caution": "Some of these results are doubtful; see the notes after them.", "structure": {"cell": {"a": 5.029, "c": 10.301}, "sites": [["Bi", "4e", 0, 0, 0.3359], ["Mo", "2a", 0, 0, 0], ["O", "4f", 0.2757, 0.2757, 0], ["O", "8j", 0.3189, 0.3189, 0.3623]], "relaxed_in": "r²SCAN", "starting_structure": "a calculated one from the Alexandria database"}, "values": {"sites": {"Bi": {"Vzz_1e21_V_per_m2": 10.8, "asymmetry": 0.36, "Vzz_axis": "at right angles to c", "isotope": "209Bi", "quadrupole_coupling_size_MHz": 111, "highest_NQR_line_MHz": 18.2}, "Mo": {"Vzz_1e21_V_per_m2": -8.63, "asymmetry": 0.84, "isotope": "95Mo", "quadrupole_coupling_size_MHz": 4.59, "highest_NQR_line_MHz": 1.25}, "O1": {"Vzz_1e21_V_per_m2": -5.98, "asymmetry": 0.39, "isotope": "17O", "quadrupole_coupling_size_MHz": 3.7, "highest_NQR_line_MHz": 1.08}, "O2": {"Vzz_1e21_V_per_m2": -3.02, "asymmetry": 0.6, "isotope": "17O", "quadrupole_coupling_size_MHz": 1.87, "highest_NQR_line_MHz": 0.529}}}, "ground_state": {"method": "r²SCAN", "program": "dft", "energy_above_hull_meV_per_atom": 152, "magnetic_order": "none"}, "notes_on_the_results": {"notes": ["By Löwdin's projections, Bi's p orbital along the axis of Vzz holds 0.49 electrons, and the two across it 0.52 each on average. These counts move charge from anions to cations, so they compare only between sites with like neighbours, and to about 0.03 electron. In our tests an imbalance of under 0.2 electron followed the gradient poorly.", "Where the asymmetry is near 1, Vzz's sign and axis say little.", "The remaining notes are on the crystal's structure and ground state.", "The crystal lies 152 meV per atom above another structure of this formula, a measured one (COD 9011351) in space group Pca2_1.", "At its size, the gap in r²SCAN is typically 20 to 40% too narrow, by our tests, and can be under half the real one."]}, "run_times": {"this_property": ["r²SCAN single point with electric field gradients (18 atoms, 144 k-points, 800 eV cutoff): 38 s on 4 vCPUs (AMD EPYC).", "r²SCAN single point (18 atoms, 144 k-points): 20 s on 4 vCPUs (AMD EPYC).", "Together these used 3.9 vCPU-minutes."]}}